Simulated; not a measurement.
{"formula": "Cu2Ga2Se3S", "space_group": "C2", "property": "point defect", "of": {"defect": "N on S's site"}, "method": {"name": "r²SCAN supercell at one k-point, searched from several starting structures in PBEsol, corrected for its size, and set against HSE06's band edges", "program": "VASP 6.6.1, with our DFT code for the band edges and the permittivity, and pydefect 0.10.1 for the correction", "known_error": "Twenty-four acceptors' levels were 0.26 eV from measured ones on average, and mostly too deep; formation energies were 0.5 eV off for Schottky and Frenkel pairs, nearly all in halides, and a like calculation of neutral oxygen vacancies was 0.8 eV off."}, "notes": ["Charges from +1 to −1 were calculated, in a supercell of 48 atoms whose images lie 10.3 Å apart. There, at one mean-value k-point, away from Γ, VASP relaxed eight defect structures with PBEsol, and then, with r²SCAN, the best at each charge that the defect held. A relaxation stops, often at its first step in the second functional, once it is predicted to gain under 4 meV more in the first or 8 meV in the second, and that gain is counted. One that runs out of steps may have up to 50 meV left. The size correction (after Kumagai and Oba) uses a static permittivity of 11.0 to 11.8 by axis.", "N₂ is taken as no richer than at 1000 K and 1 bar, and all else is at 0 K.", "Only the nearest neighbours are listed, so longer bonds may be left out.", "The remaining notes are on the crystal's structure and ground state.", "r²SCAN puts Cu's and Ag's filled d levels too high, so such a compound's gap is typically 0.6 to 1.1 eV too narrow, and can close."], "caution": "Some of these results are doubtful; see the notes after them.", "values": {"host_band_gap_eV": 1.54, "stable_charges": [0, -1], "transition_levels": [{"charges": "0/-1", "above_valence_band_eV": 0.05, "below_conduction_band_eV": 1.49, "kind": "shallow acceptor"}], "formation_energy_with_fermi_level_at_valence_band_top_eV": {"0": 2.42, "-1": 2.46}, "formation_energy_with_fermi_level_in_mid_gap_eV": 1.7, "growth_for_these_energies": {"favours_the_defect": "most", "chemical_potentials_from_elements_at_0_K_eV": {"N": -1.03, "S": -1.19}, "in_equilibrium_with": ["elemental Cu", "N₂ gas at 1000 K and 1 bar", "solid CuGaSe₂ from the Materials Project", "solid GaSe from the Materials Project"]}}, "structure": {"cell": {"a": 12.236, "b": 5.542, "c": 5.526, "beta": 116.53}, "sites": [["Cu", "4c", 0.1177, 0, 0.8518], ["Ga", "4c", 0.1232, 0.4804, 0.3787], ["Se", "2a", 0, 0.7396, 0], ["Se", "4c", 0.2502, 0.735, 0.7568], ["S", "2b", 0, 0.2409, 0.5]], "relaxed_in": "r²SCAN", "starting_structure": "a calculated one from the Open Quantum Materials Database"}, "ground_state": {"method": "r²SCAN", "program": "our DFT code", "energy_above_hull_meV_per_atom": 4, "magnetic_order": "none"}, "notes_on_the_results": {"notes": ["Aligned by the mean electrostatic potential, HSE06's valence-band top lies 0.61 eV below r²SCAN's, and its conduction-band bottom 0.20 eV above r²SCAN's, whose gap is 0.73 eV with the supercell's settings. Unless it is said below, a deep level stays put while those edges move, so its depth changes by that edge's shift.", "The level (0/−1) is shallow: no deeper state of its hole was found by a search that began in PBEsol, and a hydrogen-like model with a calculated band mass of 0.45 free-electron masses binds it by roughly 0.048 eV.", "At a charge of −1, it has 2 Ga at 1.90 Å and 2 Cu at 1.97 Å, where S had 2 Cu at 2.27 Å and 2 Ga at 2.32 Å.", "These energies put the crystal 4 meV per atom above its competing phases of other formulas, which is within the functional's error, so it is taken as level with them, which narrows the chemical potentials' range or fixes them.", "These numbers aren't settled, and are only for information. With the Fermi level at the valence-band top, the formation energy came out at 8.53 eV at a charge of +1."]}, "run_times": {"this_property": ["Our DFT code, r²SCAN single point (8 atoms, 60 k-points): 14 s on 4 vCPUs (AMD EPYC).", "Our DFT code, HSE06 single point (8 atoms, 5×5×5 k-mesh): 1.7 min on 16 vCPUs (AMD EPYC).", "Our DFT code, r²SCAN single point with band energies (8 atoms, 135 k-points, bands at 4 k-points): 16 s on 4 vCPUs (AMD EPYC).", "Our DFT code, r²SCAN DFPT Γ-point phonons, permittivity and Born charges with their ground state (8 atoms, 245 k-points, further k-points of its own for the field's response): 2.4 min on 16 vCPUs (AMD EPYC).", "pydefect, finite-size charge corrections, 7 runs: 2 to 3 s each on 4 vCPUs (AMD EPYC), summing to 15 s.", "Its runs, timed or not, include those on the perfect crystal, and any on an element, but not those behind its hull of competing phases."]}}